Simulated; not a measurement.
{"formula": "TmCo12B6", "space_group": "R-3m", "property": "magnetic moments under pressure", "method": {"name": "r²SCAN, from cells of slightly less and more volume with the shape and atoms relaxed, at 0 K", "program": "our DFT code", "known_error": "In our tests of r²SCAN on three strongly magnetic metals, the net moment's fall with pressure was within 12% of the measured one in two of them, but three times too small in YFe₂, and in 29 crystals whose d ln m/d ln V was 1 or more, another meta-GGA found no magnetic order in half, and typically differed by a factor of two in the rest; none of those tests used our PAW files with 4f in the core."}, "notes": ["The remaining notes are on the crystal's structure and ground state.", "Tm is calculated as trivalent, with its 4f electrons held in the core, so their moment and levels are left out. Its PAW file is pslibrary's, regenerated with an added f projector that was set by agreement with VASP.", "r²SCAN puts the magnetic metals Cr, Fe and Co too low in energy beside many of their compounds, so one that has been made can seem unstable, most of all where that element is among its competing phases.", "r²SCAN can give a metal moments that are too large, or that the real one lacks, and can choose the wrong order."], "caution": "The crystal's structure or ground state is in some doubt; see the notes after the results.", "values": {"log_moment_slope_with_log_volume": 1.74, "hydrostatic_bulk_modulus_GPa": 222}, "structure": {"cell": {"a": 9.322, "c": 7.335}, "sites": [["Tm", "3a", 0, 0, 0], ["Co", "18g", 0.3678, 0, 0.5], ["Co", "18h", 0.0903, 0.9097, 0.3657], ["B", "18h", 0.1499, 0.8501, 0.6185]], "relaxed_in": "r²SCAN", "starting_structure": "a calculated one from the Materials Project"}, "ground_state": {"method": "r²SCAN", "program": "our DFT code", "energy_above_hull_meV_per_atom": 32, "magnetic_order_without_4f_moments": "ferromagnetic", "kind_of_order_is_decided_in_this_method": false}, "notes_on_the_results": {"notes": ["With 2% less and more volume (steps of 0.02 in ln V), and the shape and atoms relaxed, in the same magnetic order, the pressure changes by +4.66 and −4.22 GPa, which is a bulk modulus of 222 GPa. Each 1% of volume changes a by 0.33% and c by 0.33%.", "The integral of the spin density's size, which is 0.66 μB per atom, changes by −3.42% when squeezed and by +3.55% when stretched, so d ln m/d ln V is 1.74. The net moment changes by −0.328 and +0.350 μB per formula unit.", "The remaining notes are on the crystal's structure and ground state.", "The magnetic order is undecided, since the lowest states are too close to rank with confidence."]}, "run_times": {"this_property": ["Our DFT code, r²SCAN relaxation in a fixed cell, 5 runs (19 atoms, 540 k-points, spin-polarised): from 75 s (4 steps) to 2.6 min (2 steps) on 16 vCPUs (Intel Xeon), summing to 8.7 min."]}}